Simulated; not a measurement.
{"formula": "CaAl2P2", "space_group": "P6_3/mmc", "property": "band gap", "method": {"name": "HSE06, without phonons or spin–orbit coupling, but for the values that name the coupling", "program": "dft"}, "notes": ["HSE06's band edges were sought on its k-mesh, at points where the ground state's bands lie at or near their edges, and where its own levels pointed to a narrower gap. So a place that symmetry doesn't fix is usually taken from those bands, and is only rough.", "Coordinates of k are in the reciprocal axes of the conventional cell."], "values": {"band_gap_eV": 0.85, "gap_type": "indirect", "valence_top_at": "Γ", "conduction_bottom_at": "M", "least_direct_gap_eV": 2.46, "least_direct_gap_at": "near k = (0.34, 0, 0)", "band_gap_with_spin_orbit_eV": 0.85}, "structure": {"cell": {"a": 3.833, "c": 16.77}, "sites": [["Ca", "2a", 0, 0, 0], ["Al", "4f", "1/3", "2/3", 0.1729], ["P", "4f", "1/3", "2/3", 0.6132]], "relaxed_in": "r²SCAN", "starting_structure": "a calculated one, made by putting other elements into a structure from the Materials Project or the Crystallography Open Database and relaxing it with the learned potential PET-OMat"}, "ground_state": {"method": "r²SCAN", "program": "dft", "energy_above_hull_meV_per_atom": 25, "band_gap_eV": 0.53, "magnetic_order": "none"}, "notes_on_the_results": {"notes": ["Spin–orbit coupling doesn't change the gap in r²SCAN on this structure, and so is taken not to change HSE06's."], "on_the_method": {"known_error": "In our tests on 27 semiconductors to which it gave under 1 eV, HSE06 missed the measured gap by 0.2 eV on average."}}, "run_times": {"this_property": ["HSE06 single point with band energies (10 atoms, 98 k-points, bands at 3 k-points): 14 s on 16 vCPUs (AMD EPYC).", "r²SCAN+SOC single point with band energies (10 atoms, 98 k-points, with a search for the band edges over many further k-points): 8 s on 16 vCPUs (AMD EPYC).", "Together these used 5.9 vCPU-minutes.", "Of these, the runs added for a study of the band edges with spin–orbit coupling (methods run: r²SCAN+SOC) used 2.1 vCPU-minutes.", "A calculation may also rest on runs that weren't added for it."]}}